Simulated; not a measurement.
{"formula": "Mn3Al2Si3O12", "space_group": "Ia-3d", "property": "the elastic constants, and the bulk, shear and Young's moduli, in a hybrid", "method": {"name": "small strains in a hybrid, starting from the crystal as relaxed in HSEsol", "program": "dft", "run_in": "HSEsol", "as_run": ["The DFT code strained the relaxed crystal in HSEsol. Its stresses aren't corrected for its coarse k-mesh, since we make no such correction for a magnetic insulator."], "in_general": "The crystal is strained slightly along each independent direction, in the hybrid that relaxed it and its own magnetic order. Each cell's atoms are relaxed on a coarse k-mesh, and r²SCAN's change of stress on a fine one corrects for that, except in a magnetic or correlated insulator, or where a strain nearly closes r²SCAN's gap. The moduli are Hill's means at 0 K. The DFT code relaxes the crystal and each strained cell's atoms, and gives the stresses. Our own scripts combine them and fit the constants."}, "notes": ["The DFT code strained the relaxed crystal in HSEsol. Its stresses aren't corrected for its coarse k-mesh, since we make no such correction for a magnetic insulator."], "values": {"bulk_modulus_in_GPa": 185, "shear_modulus_in_GPa": 96, "Young's_modulus_in_GPa": 246}, "structure": {"cell": {"a": 11.528}, "sites": [["Mn", "24c", 0.125, 0, 0.25], ["Al", "16a", 0, 0, 0], ["Si", "24d", 0.375, 0, 0.25], ["O", "96h", 0.0348, 0.0483, 0.6522]], "relaxed_in": "HSEsol", "starting_structure": "a measured one from the Crystallography Open Database"}, "notes_on_the_results": {"notes": ["Elastic constants in GPa (atoms relaxed under strains of about 1%, averaged over magnetic domains): C₁₁ = 318, C₁₂ = 119, C₄₄ = 94.0.", "A polycrystal, by Hill's mean: bulk modulus 185 GPa, shear modulus 96.1 GPa, Young's modulus 246 GPa, Poisson's ratio 0.28."]}, "run_times": {"this_calculation": ["HSEsol relaxation in a fixed cell for the elastic constants, 5 runs (80 atoms, 4 k-points, spin-polarised): from 23 min (7 steps) to 29 min (8 steps) on 32 vCPUs, summing to 2.3 h."]}}